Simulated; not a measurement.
{"fragment": "CH2CHCHC", "formula": "C4H4", "face": "NiSi(010)", "about": "Part of a network of reactions for the thermal atomic layer deposition of NiSi on itself. The slab was cut from the crystal at rev-vdW-DF2's lattice (a = 5.156, b = 3.364, c = 5.600 Å), and is 6.7 Å thick, with its lowest 40% of atoms held and Ni and Si outermost. In rev-vdW-DF2 its surface energy is 16% above that of the lowest face that was tried, (111), at chemical potentials midway between those of the film's equilibria with its two neighbouring solids. In rev-vdW-DF2's tests of this slab with Cl, CO and an adatom, a finer k-mesh than the energies' moved an energy of adsorption by up to 0.01 eV (0.9%), a wider cell (where the site was the same) by 0.05 eV (3.9%), and more held layers by 0.03 eV (2.3%), where the percentages are of those energies' mean size. Large adsorbates in the wide cell also shift the top atoms sideways, by up to 0.5 Å, which those tests don't cover. ", "method": "Plane-wave PAW DFT. rev-vdW-DF2 made the structures and vibrations, from starts that learned potentials proposed, and r²SCAN+rVV10, optB88-vdW and RPBE are single points on those structures. optB88-vdW is close kin to rev-vdW-DF2, so their agreement shows little, and RPBE has no dispersion, so it binds large fragments too weakly. A star marks what is adsorbed. Each fragment is alone in its cell on a clean face, where a film that grows is crowded and rough. Energies are electronic, with no zero-point energy unless they say so. The slab is Ni40Si40, with its lowest 32 atoms held, in a cell of 1.16 nm² by 22.5 Å, with a dipole correction. Its k-mesh is 2×2 shifted for structures and 3×3 shifted for energies, which are extrapolated from a Gaussian smearing of 0.2 eV. Each energy had a search for lower electronic states. rev-vdW-DF2's also tested for a magnet, and the other methods have spin only where it found one. Free molecules and solids were relaxed in rev-vdW-DF2 too, in cells and meshes of their own, and each method has one cutoff for them and the slab. Atoms count as bonded within 1.22 times the sum of their covalent radii plus 0.1 Å, and hollows of different stacking aren't told apart. Wavenumbers are with the slab held still, so by the reduced mass the stretch of a bond to one of its atoms is too low, by up to about half where that atom is much the lighter.", "search": "The learned potential PET-MAD relaxed 112 starts, which were made by docking it at random sites. It then tried 64 changes to the lowest. Another learned potential relaxed 144 more starts. DFT relaxed 4 of the proposed structures.", "known_errors": ["Against 9 binding energies of H, O and small molecules on Ru, Rh and Ir, derived from measurements, the mean absolute error was 0.33 eV (29% of the mean size) in rev-vdW-DF2, 0.49 (43%) in r²SCAN+rVV10, 0.33 (29%) in optB88-vdW and 0.29 (25%) in RPBE. In rev-vdW-DF2, all of them were too strong. RPBE's error is mostly that of NH₃ and two alkanes, which it binds too weakly or not at all. In rev-vdW-DF2, 7 differences between them of over 0.2 eV (0.61 on average) were 25% off, and 100% had the right sign. So rev-vdW-DF2 missed our pass mark (0.2 eV and 25%, with differences under 50% off and 85% right in sign). Trends between faces are barely tested. No measured case had a halogen, a precursor or a large ligand, or was on Mo or a compound.", "A random 75 early fragments were searched again, about three times as hard and from another seed. In rev-vdW-DF2 that found a state over 0.1 eV lower (3% of a mean formation energy) in 6 of them, by at most 0.8 eV. The larger ones among them had had about 50 to 65 starts on PET-MAD, where later ones have 112."], "first_starts_that_became_something_else_on_PET-MAD": {"cyclo[CCH(CH2)CH]*": 2}, "formation_energy_eV": {"reaction": "4 CH4(g) → CH2CHCHC* + 6 H2(g)", "rev-vdW-DF2": 3.45, "r²SCAN+rVV10": 3.72, "optB88-vdW": 3.43, "RPBE": 4.78, "range": "1.35 eV, 35% of their mean size (0.29 eV without RPBE)", "signs": "agree"}, "in_rev-vdW-DF2": {"bonded": "C to 1 Ni and 2 Si; C to 1 Ni; C to 1 Si", "bonds_to_the_slab_Å": {"C1–Si(s)": [1.88, 1.9], "C1–Ni(s)": [2.23], "C2–Ni(s)": [2.23], "C6–Si(s)": [1.97]}, "own_bonds_Å": {"C1–C2": 1.44, "C2–H3": 1.1, "C2–C4": 1.39, "C4–H5": 1.09, "C4–C6": 1.47, "C6–H7": 1.1, "C6–H8": 1.1}, "bader_charge_e": -1.97, "bader_charges_e": {"C1": -1.43, "C2": -0.08, "H3": 0.04, "C4": -0.03, "H5": 0.04, "C6": -0.57, "H7": 0.03, "H8": 0.03}, "work_function_eV": {"clean": 5.01, "with_it": 4.54}, "d_band_centre_of_the_bonded_atoms_when_clean_eV": -1.77, "largest_move_of_a_slab_atom_Å": 0.18, "poses_and_their_eV_above_it_on_the_structures_mesh": [["C to 1 Ni and 2 Si; C to 1 Ni; C to 1 Si", 0.0], ["C to 1 Ni and 2 Si; C to 1 Ni (×2); C to 1 Si", 0.21], ["C to 1 Ni and 2 Si; C to 1 Ni; C to 1 Si; C to 1 Ni and 1 Si", 0.22], ["C to 2 Ni and 1 Si; C to 1 Ni; C to 1 Si (×2)", 0.34]], "structure_Å": "C1 0.00 0.00 0.91; C2 0.90 0.56 1.88; H3 1.58 -0.13 2.40; C4 0.98 1.89 2.30; H5 1.79 2.12 3.00; C6 0.11 3.00 1.90; H7 -0.96 2.75 1.86; H8 0.26 3.88 2.55; Si(s) 0.48 -1.64 0.12; Si(s) -1.41 0.89 -0.01; Ni(s) 2.02 0.20 -0.01; Si(s) 0.66 3.55 0.09"}, "run_times": ["a search for a fragment's poses with the learned potential PET-MAD (88 atoms): 552 s on 16 vCPUs (Intel Xeon).", "relaxations with a learned potential, and not DFT (88 atoms): 26 s on one shared H100.", "rev-vdW-DF2 relaxation of a slab, 5 runs (80 to 88 atoms): 40 to 176 s each on 16 vCPUs (AMD EPYC, Intel Xeon).", "rev-vdW-DF2 single point on a slab, with a search for lower electronic states, 3 runs (80 to 88 atoms): 25 to 357 s each on 16 vCPUs (AMD EPYC, Intel Xeon).", "r²SCAN+rVV10 single point on a slab, with a search for lower electronic states, 2 runs (80 to 88 atoms): 184 to 243 s each on 16 vCPUs (AMD EPYC, Intel Xeon).", "optB88-vdW single point on a slab, with a search for lower electronic states, 2 runs (80 to 88 atoms): 48 to 55 s each on 16 vCPUs (AMD EPYC, Intel Xeon).", "RPBE single point on a slab, with a search for lower electronic states, 2 runs (80 to 88 atoms): 28 to 44 s each on 16 vCPUs (AMD EPYC).", "rev-vdW-DF2 force constants of an adsorbate by finite differences in the DFT code, 2 runs (88 atoms): 422 to 621 s each on 16 vCPUs (Intel Xeon)."]}